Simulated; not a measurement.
{"formula": "ZrHSeBr", "space_group": "R3m", "property": "one free layer's structure and bands, and the energy to peel it off the crystal", "method": {"name": "r²SCAN+rVV10", "program": "dft", "known_error": "In our tests its exfoliation energies lay within the wide scatter of measurements for three crystals and 35% under the one measurement for a fourth, the gaps of 11 monolayers were on average a fifth narrower than tunnelling spectra give on a substrate (which itself narrows them), and the ionisation energies of three dichalcogenides were within 0.15 eV of the usual values on a substrate, so that with the narrow gaps their affinities came out 0.4 to 0.6 eV too large, while wide-gap BN's ionisation energy was 1.5 eV too small."}, "notes": ["A layer's two faces differ, and the crystal's layers all point one way, so the free layer's energy includes that of the field across it, which the crystal lacks.", "The layer is polar, so its ionisation energies and affinities are for its lower face and then its upper one, by the heights in its structure.", "The layer's values leave out spin–orbit coupling.", "The shortest contact between the crystal's layers is Se–Br.", "The layer was relaxed with about 14 Å of vacuum between its images, keeping its symmetry, and wasn't tested for distortions or unstable vibrations. Its cell is converged to about 0.3% by its stress, with any steps made between relaxations in fixed cells.", "The space group and the ground state are the bulk crystal's, as are the sizes of the errors in the later notes, though their warnings about the method hold for the layer too.", "The remaining notes are on the crystal's structure and ground state.", "The gap in r²SCAN+rVV10 is typically 20 to 30% too narrow, by our tests."], "caution": "Some of these results are doubtful; see the notes after them.", "values": {"exfoliation_energy_meV_per_Å2": 20.9, "exfoliation_energy_meV_per_atom": 58, "layer_band_gap_eV": 2.23, "layer_gap_is_direct": null, "layer_least_direct_gap_eV": 2.26, "layer_least_direct_gap_at": "a point 0.2 of the way from Γ to K", "layer_ionisation_energy_eV": [6.49, 5.14], "layer_electron_affinity_eV": [4.26, 2.91], "layer_step_in_vacuum_level_eV": 1.35, "layer_magnetic_order": "none", "layer_thickness_between_outermost_nuclei_Å": 3.66, "layer_strain_when_freed_percent": 0.0, "layer_spacing_in_the_crystal_Å": 6.82, "shortest_contact_between_layers_Å": 3.79}, "structure": {"free_layer": {"layer_group_in_its_standard_setting": "p3m1", "cell": {"a": 3.594, "b": 3.594, "gamma": 120.0}, "columns": ["element", "x", "y", "height_Å"], "atoms": [["Zr", 0.3333, 0.6667, -0.116], ["H", 0.6667, 0.3333, -0.017], ["Se", 0.0, 0.0, -1.831], ["Br", 0.0, 0.0, 1.831]], "relaxed_in": "r²SCAN+rVV10"}, "bulk_crystal": {"cell": {"a": 3.594, "c": 20.467}, "sites": [["Zr", "3a", 0, 0, 0], ["H", "3a", 0, 0, 0.3373], ["Se", "3a", 0, 0, 0.5824], ["Br", "3a", 0, 0, 0.7605]], "relaxed_in": "r²SCAN+rVV10", "starting_structure": "a calculated one from the Alexandria database"}}, "ground_state": {"method": "r²SCAN+rVV10", "program": "dft", "energy_above_hull_meV_per_atom": 0, "magnetic_order": "none"}, "notes_on_the_results": {"notes": ["The layer's gap comes out indirect, with its valence top at a point 0.2 of the way from Γ to K and its conduction bottom at a point 0.3 of the way from Γ to M, but by under 0.1 eV, too little for the method to settle.", "The layer's gap in HSE06 isn't given, since that is set up only for a layer with a gap of its own whose two faces' vacuum levels differ by under 0.5 eV."]}, "run_times": {"this_property": ["r²SCAN+rVV10 single point, 6 runs (4 atoms): from 5 s (49 k-points, cell with vacuum) to 8 s (196 k-points) on 4 vCPUs (AMD EPYC), summing to 38 s.", "r²SCAN+rVV10 relaxation in a fixed cell, 3 runs (4 atoms): from 7 s (49 k-points, cell with vacuum, 4 steps) to 9 s (49 k-points, cell with vacuum, 5 steps) on 4 vCPUs (AMD EPYC), summing to 23 s.", "r²SCAN+rVV10 single point with band energies, 3 runs (4 atoms, 49 k-points, cell with vacuum): from 6 s (bands at 15 k-points) to 10 s (bands at 40 k-points) on 4 vCPUs (AMD EPYC), summing to 24 s.", "Together these used 5.7 vCPU-minutes."]}}